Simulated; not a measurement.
{"formula": "Bi2(SeO3)3", "space_group": "P2_1/c", "property": "point defect", "of": {"defect": "Pb on Bi's site", "site": ["Bi", "4e", 0.3313, 0.1332, 0.6887]}, "method": {"name": "HSE06 supercell at one k-point, with the atoms held where r²SCAN left them after a search in PBEsol, and corrected for its size", "program": "VASP 6.6.1, with our DFT code for the band gap and the permittivities, and pydefect 0.10.1 for the correction", "known_error": "Only two deep acceptors' levels were checked, which were 0.06 and 0.13 eV deeper than measured; it binds localised holes less deeply than our study in r²SCAN, by up to 2 eV in the widest gaps."}, "notes": ["Spin–orbit coupling is left out, and could move a level in the 6p shell of Pb by half an eV or more, though hardly one in its 6s shell.", "Only the nearest neighbours are listed, so longer bonds may be left out.", "In such a compound of Bi, HSE06's gap may be too wide as well as too narrow, and the levels' depths err with it.", "The remaining notes are on the crystal's structure and ground state.", "With spin–orbit coupling a gap in r²SCAN is usually too narrow, so it needn't be nearer the real one than the gap without."], "caution": "Some of these results are doubtful; see the notes after them.", "values": {"host_band_gap_eV": 4.78, "stable_charges": [1, -1], "transition_levels": [{"charges": "+1/-1", "above_valence_band_eV": 1.07, "below_conduction_band_eV": 3.71}]}, "structure": {"cell": {"a": 13.543, "b": 4.735, "c": 15.402, "beta": 117.67}, "sites": [["Bi", "4e", 0.1534, 0.1377, 0.3439], ["Bi", "4e", 0.3313, 0.1332, 0.6887], ["Se", "4e", 0.0682, 0.7165, 0.1234], ["Se", "4e", 0.3293, 0.6224, 0.5185], ["Se", "4e", 0.4286, 0.5934, 0.8673], ["O", "4e", 0.0452, 0.6505, 0.7181], ["O", "4e", 0.057, 0.0506, 0.4326], ["O", "4e", 0.1567, 0.0551, 0.6827], ["O", "4e", 0.2131, 0.7039, 0.4109], ["O", "4e", 0.288, 0.6789, 0.6061], ["O", "4e", 0.2976, 0.0359, 0.293], ["O", "4e", 0.3179, 0.2377, 0.0102], ["O", "4e", 0.4127, 0.5573, 0.3395], ["O", "4e", 0.4892, 0.0337, 0.3003]], "relaxed_in": "r²SCAN", "starting_structure": "a measured one from the Crystallography Open Database"}, "ground_state": {"method": "r²SCAN", "program": "our DFT code", "energy_above_hull_meV_per_atom": 0, "magnetic_order": "none"}, "notes_on_the_results": {"notes": ["Charges from +1 to −1 were calculated, in a supercell of 112 atoms whose images lie 9.5 Å apart. There, at one mean-value k-point, away from Γ, VASP relaxed eight defect structures with PBEsol, and then, with r²SCAN, the best at each charge that the defect held. A relaxation stops, often at its first step in the second functional, once it is predicted to gain under 4 meV more in the first or 8 meV in the second, and that gain is counted. One that runs out of steps may have up to 50 meV left. The size correction (after Kumagai and Oba) uses a static permittivity of 15 to 26 by axis. Of two sites it is on the one that is lowest at a charge of −1, by 0.12 eV in PBEsol. Its other charges were started only there, and on another site its levels may differ.", "VASP then ran HSE06 on four of the defect's structures and on the perfect cell, with the atoms held. Those are the states that were stable in r²SCAN or might become so, and the hybrid hasn't tested any other charge. The valence-band top is the perfect cell's highest level, moved by r²SCAN's step from its k-point to the true top, and the gap of 4.8 eV is HSE06's by our DFT code. These values leave out spin–orbit coupling, which narrows the ground state's gap by 0.72 eV.", "As the Fermi level rises through the gap, the defect's charge goes from +1 to −1. (+1/−1) lies 1.07 eV above the valence-band top and 3.71 eV below the conduction-band bottom. It takes more than one electron at once (negative U), and there the charge 0 lies 0.21 eV higher.", "Counting from the valence-band top, the study from r²SCAN's energies, in the same gap, has (+1/0) unsettled at 1.07 eV; (0/−1) at 1.11 eV. That study's energy at a charge of 0 isn't plain r²SCAN's, whose self-interaction tends to spread a carrier. The trapped hole's energy is taken from its orbital, as calculated in the same structure without that carrier.", "At a charge of −1, it has 8 O at 2.46 to 2.88 Å, where Bi had 8 O at 2.25 to 2.82 Å. At a charge of +1, it has 7 O at 2.20 to 2.42 Å, where Bi had 7 O at 2.25 to 2.74 Å.", "With self-interaction taken out, the study in r²SCAN traps a hole 1.11 eV from the valence-band top, at a charge of 0. Methods can differ by half an eV or more on such a carrier, even on one structure.", "The remaining notes are on the crystal's structure and ground state.", "The ground state's band edges weren't searched for again with spin–orbit coupling, so its gap with that may be too wide.", "Without spin–orbit coupling, a wide gap in r²SCAN of an oxide of Bi is typically within about 10% of the measured edge of absorption."]}, "run_times": {"this_property": ["Our DFT code, HSE06 single point with band energies (56 atoms, 8 k-points, bands at 5 k-points): 7.0 min on 32 vCPUs (AMD EPYC).", "Our DFT code, r²SCAN single point with band energies (56 atoms, 30 k-points, bands at 4 k-points): 17 s on 16 vCPUs (AMD EPYC).", "Our DFT code, r²SCAN DFPT Γ-point phonons, permittivity and Born charges with their ground state (56 atoms, 15 k-points, further k-points of its own for the field's response): 7.0 min on 16 vCPUs (AMD EPYC).", "pydefect, finite-size charge corrections, 16 runs: 2 to 5 s each on 4 vCPUs (AMD EPYC), summing to 45 s.", "Its runs, timed or not, include those on the perfect crystal, and the semilocal search for the defect's structures."]}}